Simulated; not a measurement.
{"formula": "Na3Sr3AlP4", "space_group": "P6_3mc", "property": "spin–orbit splittings at the band edges", "method": {"name": "r²SCAN with spin–orbit coupling", "program": "dft", "known_error": "In our tests on 11 semiconductors with no atom heavier than tellurium, r²SCAN's split-off energies were typically 5% under the measured ones (in Carrier and Wei, arXiv:cond-mat/0403409), while its gaps are usually too narrow, and its spin splittings have had only one test against measurement (Sakano et al., arXiv:1205.3005)."}, "notes": ["The bands, and so the gap, were made self-consistent with spin–orbit coupling, with no atom moved.", "The remaining notes are on the crystal's structure and ground state.", "The gap in r²SCAN+rVV10 is typically 20 to 30% too narrow, by our tests."], "structure": {"cell": {"a": 9.349, "c": 7.361}, "sites": [["Na", "6c", 0.1335, 0.8665, 0], ["Sr", "6c", 0.4757, 0.5243, 0.3325], ["Al", "2b", "1/3", "2/3", 0.7105], ["P", "2b", "1/3", "2/3", 0.0441], ["P", "6c", 0.1913, 0.8087, 0.6144]], "relaxed_in": "r²SCAN+rVV10", "starting_structure": "a calculated one from the Materials Project"}, "values": {"r²SCAN_gap_without_the_coupling_eV": 1.47, "r²SCAN_gap_with_the_coupling_eV": 1.47, "valence_top_at": "Γ", "conduction_bottom_at": "Γ", "valence_spin_splitting_meV": 0, "valence_spin_splitting_coefficient_α_eV_Å": "under 0.05", "conduction_spin_splitting_meV": 0, "conduction_spin_splitting_coefficient_α_eV_Å": "under 0.05"}, "ground_state": {"method": "r²SCAN+rVV10", "program": "dft", "energy_above_hull_meV_per_atom": 0, "magnetic_order": "none"}, "notes_on_the_results": {"notes": ["Without the coupling, the valence edge at Γ has three levels within 217 meV. With it, the second pair of levels there lies 202 meV lower than the first, and the third 242 meV lower. The closest fit to one threefold level has a split-off energy of 55 meV. That doesn't count as a value, since unrelated levels can fit an energy so far under their spread by chance.", "Without the coupling, the conduction edge isn't a threefold level that lies clear of the other bands, so it gets no split-off energy.", "Spins at the valence edge: the band's two branches lie within 1 meV of each other. Near Γ they have no splitting that is linear in k, or one with a coefficient under 0.05 eV Å. The fit gives about 0.029, which is too small to be resolved here.", "Spins at the conduction edge: the band's two branches lie within 1 meV of each other. Near Γ they have no splitting that is linear in k, or one with a coefficient under 0.05 eV Å."]}, "run_times": {"this_property": ["r²SCAN single point, 2 runs (22 atoms): 11 s (3×3×3 k-mesh) and 34 s (80 k-points) on 4 vCPUs.", "r²SCAN single point with band energies (22 atoms, 3×3×3 k-mesh, bands at 40 k-points): 11 s on 16 vCPUs (AMD EPYC).", "r²SCAN single point with band energies (22 atoms, 3×3×3 k-mesh, bands at 3 k-points): 31 s on 4 vCPUs (Intel Xeon).", "r²SCAN+SOC single point with band energies (22 atoms, 3×3×3 k-mesh, with a search for the band edges over many further k-points): 46 s on 16 vCPUs (AMD EPYC).", "Together these used 20 vCPU-minutes."]}}